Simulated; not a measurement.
{"formula": "Na2TlLaI6", "space_group": "R3", "property": "electric field gradients and quadrupole couplings", "method": {"name": "r²SCAN+rVV10", "program": "dft", "known_error": "In our tests on 74 crystals, 83 quadrupole couplings of various elements lay typically 10% from the measured ones, and within 25% four times in five, though small ones can be far off."}, "notes": ["The gradients are for atoms at rest. Vzz is the tensor's principal value of largest size. A coupling is the size of eQVzz/h, for the isotope's tabulated quadrupole moment Q (Stone, IAEA, INDC(NDS)-0833, 2021). A site's number counts its element's sites in the structure's order.", "Spin–orbit coupling is left out, which can move the gradients at and beside Tl and I. In our tests it moved some heavy elements' by next to nothing, and Bi's in Bi₂Se₃ by over half.", "We haven't compared a gradient at Tl with measurement, so the known error doesn't cover it.", "The remaining notes are on the crystal's structure and ground state.", "Without spin–orbit coupling, the gap in r²SCAN+rVV10 of a halide of Tl or Pb is typically about 10% too narrow.", "With spin–orbit coupling a gap in r²SCAN+rVV10 is usually too narrow, so it needn't be nearer the real one than the gap without."], "caution": "Some of these results are doubtful; see the notes after them.", "structure": {"cell": {"a": 8.076, "c": 22.158}, "sites": [["Na", "3a", 0, 0, 0], ["Na", "3a", 0, 0, 0.4888], ["Tl", "3a", 0, 0, 0.1897], ["La", "3a", 0, 0, 0.6765], ["I", "9b", 0.0069, 0.341, 0.7497], ["I", "9b", 0.0091, 0.6209, 0.2516]], "relaxed_in": "r²SCAN+rVV10", "starting_structure": "a calculated one from the Alexandria database"}, "values": {"sites": {"Na1": {"Vzz_1e21_V_per_m2": 0.0}, "Na2": {"Vzz_1e21_V_per_m2": -0.013, "asymmetry": 0.0, "isotope": "23Na", "quadrupole_coupling_size_MHz": 0.031, "highest_NQR_line_MHz": 0.016}, "Tl": {"Vzz_1e21_V_per_m2": 3.42, "asymmetry": 0.0}, "La": {"Vzz_1e21_V_per_m2": 0.047, "asymmetry": 0.0, "isotope": "139La", "quadrupole_coupling_size_MHz": 0.233, "highest_NQR_line_MHz": 0.05}, "I1": {"Vzz_1e21_V_per_m2": 10.2, "asymmetry": 0.93, "Vzz_axis": "towards a neighbouring La", "isotope": "127I", "quadrupole_coupling_size_MHz": 169, "highest_NQR_line_MHz": 45.2}, "I2": {"Vzz_1e21_V_per_m2": 8.73, "asymmetry": 0.91, "Vzz_axis": "at 81° to its shortest bond (to Na)", "isotope": "127I", "quadrupole_coupling_size_MHz": 145, "highest_NQR_line_MHz": 38.9}}}, "ground_state": {"method": "r²SCAN+rVV10", "program": "dft", "energy_above_hull_meV_per_atom": 58, "magnetic_order": "none"}, "notes_on_the_results": {"notes": ["By Löwdin's projections, I1's p orbital along the axis of Vzz holds 1.74 electrons, and the two across it 1.86 each on average; I2's p orbital along the axis of Vzz holds 1.73 electrons, and the two across it 1.85 each on average. These counts move charge from anions to cations, so they compare only between sites with like neighbours, and to about 0.03 electron. In our tests an imbalance of under 0.2 electron followed the gradient poorly.", "At Na1, Vzz is under 0.005 in size, and is counted as zero.", "Where the asymmetry is near 1, Vzz's sign and axis say little."]}, "run_times": {"this_property": ["r²SCAN+rVV10 single point with electric field gradients (10 atoms, 100 k-points): 42 s on 4 vCPUs (Intel Xeon).", "r²SCAN+rVV10 single point (10 atoms, 100 k-points): 50 s on 4 vCPUs (Intel Xeon).", "Together these used 6.1 vCPU-minutes."]}}